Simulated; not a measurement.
{"formula": "OsO2F3", "space_group": "Pc", "property": "effective masses", "method": {"name": "r²SCAN+rVV10 without spin–orbit coupling or phonons, as the bare bands' conductivity masses, averaged over each edge's carriers at 300 K", "program": "The DFT code and BoltzTraP2 26.3.1"}, "notes": ["A carrier's mass is the harmonic mean over directions.", "The distance to the next band is the least at one k-point, among the states within 0.1 eV of the edge.", "A density-of-states mass gives the effective density of states at 300 K, and can lie under the conductivity mass where a band isn't parabolic.", "Values are capped at 50 mₑ. A heavier mass is only rough, and the interpolation's noise can make it far too light.", "Coordinates of k are in the reciprocal axes of the conventional cell."], "caution": "Some of these results are doubtful; see the notes after them.", "values": {"electron_mass_mₑ": 21, "electron_masses_by_direction_mₑ": {"at 30° from the normal to the bc plane": 14, "along b": 26, "at 8° from [10−1]": 29}, "electron_density_of_states_mass_mₑ": 17, "effective_density_of_conduction_states_at_300_K_per_cm3": 1.7e+21, "conduction_bottom_at": "zone-boundary point k = (0.5, 0, 0)", "distance_to_the_next_conduction_band_eV": 0.0, "hole_mass_mₑ": "over 50", "hole_masses_by_direction_mₑ": {"at 6° from [101]": 38, "along b": 44, "at 22° from a": "over 50"}, "hole_density_of_states_mass_mₑ": 26, "effective_density_of_valence_states_at_300_K_per_cm3": 3.4e+21, "valence_top_at": "zone-boundary point k = (0.5, 0, 0)", "distance_to_the_next_valence_band_eV": 0.0}, "structure": {"cell": {"a": 5.317, "b": 4.922, "c": 11.917, "beta": 99.42}, "sites": [["Os", "2a", 0, 0.0072, 0], ["Os", "2a", 0.3797, 0.4727, 0.7201], ["O", "2a", 0.4343, 0.3591, 0.3444], ["O", "2a", 0.516, 0.1682, 0.7511], ["O", "2a", 0.5797, 0.3777, 0.1429], ["O", "2a", 0.7659, 0.1248, 0.5572], ["F", "2a", 0.0482, 0.3608, 0.733], ["F", "2a", 0.1318, 0.1994, 0.1479], ["F", "2a", 0.2199, 0.3177, 0.5517], ["F", "2a", 0.3094, 0.1308, 0.9648], ["F", "2a", 0.8462, 0.3283, 0.9403], ["F", "2a", 0.9332, 0.1431, 0.3546]], "relaxed_in": "r²SCAN+rVV10", "starting_structure": "a measured one from the Crystallography Open Database"}, "ground_state": {"method": "r²SCAN+rVV10", "program": "dft", "energy_above_hull_meV_per_atom": 22, "magnetic_order": "none"}, "notes_on_the_results": {"notes": ["Holes, whose edge lies at the zone-boundary point k = (0.5, 0, 0): 37.5 mₑ at 6° from [101], 43.7 along b and 160 at 22° from a, with a harmonic mean of 54. Their density-of-states mass, with all bands and valleys, is 26.3 mₑ. At the edge's own wavevector, the next band lies 0.06 eV lower. Among the states within 0.1 eV of the edge, that vertical distance falls to zero.", "The gap of these bands, 0.97 eV, is well under HSE06's with spin–orbit coupling, 2.35, but HSE06 can overstate the gaps of such compounds, so either may be the nearer.", "A check of the slopes at some points suggests that the interpolation makes the holes about 13% too heavy.", "The remaining notes are on the crystal's structure and ground state.", "Its volume ends 5% smaller than in the measured structure from which it began. The calculation leaves out thermal and zero-point expansion.", "At its size, the gap in r²SCAN+rVV10 is typically 20 to 40% too narrow, by our tests, and can be under half the real one."], "on_the_method": {"known_error": "We have no test on bands as narrow as its electrons' and holes', whose masses depend strongly on the functional, and whose real carriers often hop as small polarons."}}, "run_times": {"this_property": ["r²SCAN+rVV10 single point with band energies, 6 runs (24 atoms, 80 k-points): from 11 s (bands at 1 k-point) to 63 s (bands at 320 k-points) on 16 vCPUs, summing to 3.4 min.", "BoltzTraP2, band interpolation and Boltzmann transport (24 atoms, 8 bands, 208 irreducible k-points): 5 s on 4 vCPUs (AMD EPYC).", "Together these used 55 vCPU-minutes."]}}